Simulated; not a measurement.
{"formula": "Fe6OF11", "space_group": "Cm", "property": "infrared spectrum", "method": {"name": "r²SCAN+U (U = 2.5 eV on Fe), from the harmonic vibrations at Γ and the Born charges, with those charges from Berry phases, and with the electronic permittivity in HSE06", "program": "dft", "known_error": "In our tests of r²SCAN on 200 measured infrared and Raman lines of 41 crystals, half of the frequencies were within 1.6% and nine in ten within 7%, soft ones worst, but no intensity was compared with a measurement; none of those tests was on a magnet."}, "notes": ["In our tests HSE06's electronic permittivity was 5% below the measured one in MnO, and 7 to 25% below PBEsol+U's in four oxides.", "By symmetry, the optical modes are 31A′ + 20A″, seen in both Raman and infrared spectra.", "Only a few kinds of bond are examined in naming a mode's motion, so it may also stretch others.", "The lines are at their harmonic, transverse frequencies. Stability away from Γ wasn't calculated. Intensities are areas, averaged over directions and for a mole of the formula as it's written. A relative one has the largest as 100. Brackets give the direction of the field that is absorbed. Only the main shares of the kinetic energy are given.", "The remaining notes are on the crystal's structure and ground state.", "In our tests on five chlorides and bromides, the gap in r²SCAN with a U was up to 1.5 eV too narrow. We have tested no fluoride, whose gap may be several eV too narrow.", "r²SCAN+U can choose the wrong magnetic order, or give one to a crystal that really has none."], "values": {"infrared_active_lines": 51, "strongest_line_cm-1": 431, "its_intensity_km_per_mol": 649, "total_intensity_km_per_mol": 5212, "highest_polar_longitudinal_frequency_cm-1": 740, "lines": [{"frequency_cm-1": 67, "symmetry": "A″ (∥ b)", "relative_intensity": 0, "raman_active": true, "kinetic_energy": "F 93%"}, {"frequency_cm-1": 96, "symmetry": "A″ (∥ b)", "relative_intensity": 0, "raman_active": true, "kinetic_energy": "Fe 64%, F 32%"}, {"frequency_cm-1": 101, "symmetry": "A″ (∥ b)", "relative_intensity": 0, "raman_active": true, "kinetic_energy": "Fe 64%, F 34%"}, {"frequency_cm-1": 113, "symmetry": "A′ (⊥ b)", "relative_intensity": 0, "raman_active": true, "kinetic_energy": "Fe 59%, F 40%"}, {"frequency_cm-1": 117, "symmetry": "A′ (⊥ b)", "relative_intensity": 0, "raman_active": true, "kinetic_energy": "F 53%, Fe 44%"}, {"frequency_cm-1": 126, "symmetry": "A″ (∥ b)", "relative_intensity": 0, "raman_active": true, "kinetic_energy": "F 79%, Fe 17%"}, {"frequency_cm-1": 134, "symmetry": "A′ (⊥ b)", "relative_intensity": 0, "raman_active": true, "kinetic_energy": "Fe 80%, F 18%"}, {"frequency_cm-1": 138, "symmetry": "A′ (⊥ b)", "relative_intensity": 0, "raman_active": true, "kinetic_energy": "Fe 57%, F 43%"}, {"frequency_cm-1": 143, "symmetry": "A′ (⊥ b)", "relative_intensity": 0, "raman_active": true, "kinetic_energy": "Fe 71%, F 25%"}, {"frequency_cm-1": 148, "symmetry": "A″ (∥ b)", "relative_intensity": 1, "raman_active": true, "kinetic_energy": "F 94%"}, {"frequency_cm-1": 156, "symmetry": "A″ (∥ b)", "relative_intensity": 0, "raman_active": true, "kinetic_energy": "F 71%, Fe 24%"}, {"frequency_cm-1": 161, "symmetry": "A″ (∥ b)", "relative_intensity": 2, "raman_active": true, "kinetic_energy": "F 83%"}, {"frequency_cm-1": 166, "symmetry": "A″ (∥ b)", "relative_intensity": 5, "raman_active": true, "kinetic_energy": "F 86%"}, {"frequency_cm-1": 167, "symmetry": "A′ (⊥ b)", "relative_intensity": 63, "raman_active": true, "kinetic_energy": "F 71%, Fe 29%"}, {"frequency_cm-1": 172, "symmetry": "A″ (∥ b)", "relative_intensity": 2, "raman_active": true, "kinetic_energy": "F 90%"}, {"frequency_cm-1": 188, "symmetry": "A′ (⊥ b)", "relative_intensity": 2, "raman_active": true, "kinetic_energy": "Fe 54%, F 44%"}, {"frequency_cm-1": 189, "symmetry": "A″ (∥ b)", "relative_intensity": 58, "raman_active": true, "kinetic_energy": "F 52%, Fe 30%, O 17%"}, {"frequency_cm-1": 199, "symmetry": "A′ (⊥ b)", "relative_intensity": 2, "raman_active": true, "kinetic_energy": "Fe 55%, F 42%"}, {"frequency_cm-1": 214, "symmetry": "A′ (⊥ b)", "relative_intensity": 11, "raman_active": true, "kinetic_energy": "F 55%, Fe 44%"}, {"frequency_cm-1": 219, "symmetry": "A′ (⊥ b)", "relative_intensity": 2, "raman_active": true, "kinetic_energy": "Fe 56%, F 44%"}, {"frequency_cm-1": 229, "symmetry": "A′ (⊥ b)", "relative_intensity": 16, "raman_active": true, "kinetic_energy": "F 56%, Fe 44%"}, {"frequency_cm-1": 238, "symmetry": "A″ (∥ b)", "relative_intensity": 0, "raman_active": true, "kinetic_energy": "F 82%"}, {"frequency_cm-1": 246, "symmetry": "A″ (∥ b)", "relative_intensity": 0, "raman_active": true, "kinetic_energy": "Fe 62%, F 33%"}, {"frequency_cm-1": 246, "symmetry": "A′ (⊥ b)", "relative_intensity": 0, "raman_active": true, "kinetic_energy": "Fe 74%, F 25%"}, {"frequency_cm-1": 253, "symmetry": "A′ (⊥ b)", "relative_intensity": 2, "raman_active": true, "kinetic_energy": "F 70%, Fe 28%"}, {"frequency_cm-1": 259, "symmetry": "A″ (∥ b)", "relative_intensity": 2, "raman_active": true, "kinetic_energy": "Fe 62%, F 30%"}, {"frequency_cm-1": 268, "symmetry": "A″ (∥ b)", "relative_intensity": 0, "raman_active": true, "kinetic_energy": "F 94%"}, {"frequency_cm-1": 278, "symmetry": "A′ (⊥ b)", "relative_intensity": 1, "raman_active": true, "kinetic_energy": "F 67%, Fe 32%"}, {"frequency_cm-1": 284, "symmetry": "A″ (∥ b)", "relative_intensity": 6, "raman_active": true, "kinetic_energy": "Fe 79%"}, {"frequency_cm-1": 289, "symmetry": "A′ (⊥ b)", "relative_intensity": 30, "raman_active": true, "kinetic_energy": "Fe 50%, F 48%"}, {"frequency_cm-1": 304, "symmetry": "A′ (⊥ b)", "relative_intensity": 33, "raman_active": true, "kinetic_energy": "F 77%, Fe 22%"}, {"frequency_cm-1": 306, "symmetry": "A′ (⊥ b)", "relative_intensity": 44, "raman_active": true, "kinetic_energy": "F 54%, Fe 44%"}, {"frequency_cm-1": 313, "symmetry": "A″ (∥ b)", "relative_intensity": 1, "raman_active": true, "kinetic_energy": "F 87%"}, {"frequency_cm-1": 314, "symmetry": "A′ (⊥ b)", "relative_intensity": 41, "raman_active": true, "kinetic_energy": "F 64%, Fe 36%"}, {"frequency_cm-1": 319, "symmetry": "A′ (⊥ b)", "relative_intensity": 13, "raman_active": true, "kinetic_energy": "F 71%, Fe 29%"}, {"frequency_cm-1": 321, "symmetry": "A″ (∥ b)", "relative_intensity": 6, "raman_active": true, "kinetic_energy": "F 83%"}, {"frequency_cm-1": 339, "symmetry": "A′ (⊥ b)", "relative_intensity": 4, "raman_active": true, "kinetic_energy": "F 54%, Fe 44%"}, {"frequency_cm-1": 348, "symmetry": "A′ (⊥ b)", "relative_intensity": 20, "raman_active": true, "kinetic_energy": "F 77%, Fe 23%"}, {"frequency_cm-1": 363, "symmetry": "A′ (⊥ b)", "relative_intensity": 4, "raman_active": true, "kinetic_energy": "F 93%"}, {"frequency_cm-1": 393, "symmetry": "A′ (⊥ b)", "relative_intensity": 78, "raman_active": true, "kinetic_energy": "F 80%, Fe 19%"}, {"frequency_cm-1": 400, "symmetry": "A″ (∥ b)", "relative_intensity": 6, "raman_active": true, "kinetic_energy": "F 76%, Fe 23%"}, {"frequency_cm-1": 405, "symmetry": "A′ (⊥ b)", "relative_intensity": 5, "raman_active": true, "kinetic_energy": "F 81%, Fe 17%"}, {"frequency_cm-1": 409, "symmetry": "A″ (∥ b)", "relative_intensity": 67, "raman_active": true, "kinetic_energy": "F 78%, Fe 20%"}, {"frequency_cm-1": 425, "symmetry": "A′ (⊥ b)", "relative_intensity": 33, "raman_active": true, "kinetic_energy": "F 82%"}, {"frequency_cm-1": 431, "symmetry": "A″ (∥ b)", "relative_intensity": 100, "raman_active": true, "kinetic_energy": "F 75%, Fe 25%"}, {"frequency_cm-1": 457, "symmetry": "A′ (⊥ b)", "relative_intensity": 38, "raman_active": true, "kinetic_energy": "F 74%, Fe 15%"}, {"frequency_cm-1": 468, "symmetry": "A′ (⊥ b)", "relative_intensity": 16, "raman_active": true, "kinetic_energy": "F 94%"}, {"frequency_cm-1": 479, "symmetry": "A′ (⊥ b)", "relative_intensity": 17, "raman_active": true, "kinetic_energy": "F 90%"}, {"frequency_cm-1": 495, "symmetry": "A′ (⊥ b)", "relative_intensity": 10, "raman_active": true, "kinetic_energy": "F 80%"}, {"frequency_cm-1": 519, "symmetry": "A′ (⊥ b)", "relative_intensity": 7, "raman_active": true, "kinetic_energy": "F 50%, O 40%", "motion": "stretches Fe–O"}, {"frequency_cm-1": 714, "symmetry": "A′ (⊥ b)", "relative_intensity": 48, "raman_active": true, "kinetic_energy": "O 84%", "motion": "stretches Fe–O"}]}, "structure": {"cell": {"a": 9.286, "b": 6.693, "c": 7.378, "beta": 109.35}, "sites": [["Fe", "2a", 0, 0, 0], ["Fe", "2a", 0.003, 0, 0.4813], ["Fe", "2a", 0.3074, 0, 0.3239], ["Fe", "2a", 0.3319, 0, 0.8219], ["Fe", "2a", 0.6607, 0, 0.1573], ["Fe", "2a", 0.6655, 0, 0.6528], ["O", "2a", 0.1054, 0, 0.2953], ["F", "2a", 0.2475, 0, 0.0373], ["F", "2a", 0.4206, 0, 0.6074], ["F", "2a", 0.5454, 0, 0.3462], ["F", "2a", 0.7645, 0, 0.9587], ["F", "2a", 0.9001, 0, 0.6871], ["F", "4b", 0.0005, 0.2993, 0.9796], ["F", "4b", 0.1649, 0.2042, 0.6651], ["F", "4b", 0.3274, 0.2958, 0.3244]], "relaxed_in": "r²SCAN+U (U = 2.5 eV on Fe)", "starting_structure": "a calculated one from the Alexandria database"}, "ground_state": {"method": "r²SCAN+U", "program": "dft", "energy_above_hull_meV_per_atom": 24, "magnetic_order": "ferrimagnetic"}, "notes_on_the_results": {"notes": ["The Born charges, as means over directions and each element's atoms, are 2.46 for Fe, −1.60 for O and −1.20 for F. A line's dipole needn't follow from the mean Born charges, since their principal values run from 1.78 to 3.45 for Fe, from −2.14 to −1.04 for O and from −1.89 to −0.64 for F."]}, "run_times": {"this_property": ["r²SCAN+U finite-difference Γ-point phonons with their ground state (18 atoms, 147 k-points, spin-polarised): 36 min on 16 vCPUs (AMD EPYC).", "r²SCAN+U single point with Berry-phase polarisation, 67 runs (18 atoms, 245 k-points, spin-polarised): 41 s to 1.9 min each on 16 vCPUs (AMD EPYC), summing to 82 min.", "HSE06 single point (18 atoms, 45 k-points, spin-polarised): 9.8 min on 16 vCPUs (AMD EPYC).", "HSE06 DFPT permittivity and Born charges with their ground state (18 atoms, 45 k-points, further k-points of its own for the field's response, spin-polarised): 8.9 min on 32 vCPUs (AMD EPYC).", "Together these used 39 vCPU-hours."]}}